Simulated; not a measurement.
{"formula": "Au8AlGe2", "space_group": "Immm", "property": "Bader charges", "method": {"name": "r²SCAN, with Bader's analysis of the density", "program": "our DFT code", "known_error": "In our tests on over 100 crystals, our DFT code's and VASP's mean charges of an element differed by 0.01 e in the median, and by about 0.3 e at most, in perchlorates, where our DFT code's match a calculation with all the electrons."}, "notes": ["Sites are numbered by element in the order of the structure's list, and are given only where an element's atoms differ by 0.05 e or more.", "A Bader charge is not an oxidation state: in a salt it's usually smaller, and in an alloy it also counts how the atoms share the space.", "Our own script averages the atoms' charges, and gives any maximum of the density on a bond between two like atoms of a non-metal or metalloid to those atoms.", "Electrons between the atoms, as in an electride, count as an atom's unless the density has a maximum there.", "The values leave out spin–orbit coupling."], "values": {"mean_charges_e": {"Au": -0.37, "Al": 1.97, "Ge": 0.5}, "charges_of_unlike_sites_e": {"Au1": -0.62, "Au2": -0.44, "Au3": -0.21}, "mean_basin_volumes_Å3": {"Au": 20.2, "Al": 6.5, "Ge": 15.7}}, "structure": {"cell": {"a": 3.596, "b": 8.495, "c": 13.059}, "sites": [["Au", "4g", 0, 0.2299, 0], ["Au", "4i", 0, 0, 0.156], ["Au", "8l", 0, 0.2035, 0.3278], ["Al", "2b", 0, 0.5, 0.5], ["Ge", "4j", 0.5, 0, 0.3902]], "relaxed_in": "r²SCAN", "starting_structure": "a calculated one from the Alexandria database"}, "ground_state": {"method": "r²SCAN", "program": "our DFT code", "energy_above_hull_meV_per_atom": 102, "magnetic_order": "none"}, "run_times": {"this_property": ["Our DFT code, r²SCAN single point with Bader charges (11 atoms, 432 k-points): 55 s on 4 vCPUs (Intel Xeon)."]}}